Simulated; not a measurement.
{"formula": "Ba(O2)3", "space_group": "C2/c", "property": "refractive index and optical absorption", "method": {"name": "r²SCAN by independent particles, moved to HSE06's gap, without excitons, local fields, phonons or spin–orbit coupling", "program": "dft", "known_error": "We have no test on magnets, and in our tests on 54 other crystals with direct gaps over 1.2 eV, it missed the refractive index measured below the gap by 3% on average."}, "notes": ["The onsets share the error of HSE06's gap. We have no test on such magnets, and in our tests on 44 magnetic insulators of 3d metals HSE06 missed the measured gap by 0.7 eV on average.", "Coordinates of k are in the reciprocal axes of the conventional cell.", "The remaining notes are on the crystal's structure and ground state.", "Where the moments lie on non-metals, the gap in r²SCAN can be far narrower than a hybrid functional's.", "r²SCAN can choose the wrong magnetic order, or give one to a crystal that really has none."], "caution": "Some of these results are doubtful; see the notes after them.", "structure": {"cell": {"a": 9.587, "b": 5.94, "c": 8.001, "beta": 91.49}, "sites": [["Ba", "4e", 0, 0.2202, 0.25], ["O", "8f", 0.0429, 0.4344, 0.9582], ["O", "8f", 0.1601, 0.0601, 0.533], ["O", "8f", 0.2083, 0.1531, 0.6643]], "relaxed_in": "r²SCAN", "starting_structure": "a calculated one from the Materials Project"}, "values": {"refractive_index_at_long_wavelengths": 2.12, "electronic_permittivity": 4.49, "refractive_index_at_589_nm": 1.17, "refractive_index_at_589_nm_by_polarisation": {"at 27° from a": 1.38, "along b": 0.82, "at 29° from c": 1.52}, "birefringence_at_long_wavelengths": 0.381, "birefringence_at_589_nm": 0.7, "abbe_number": null, "onset_of_direct_absorption_at_1_per_μm_eV": 1.32, "onset_above_band_gap_eV": 0.09, "onset_of_direct_absorption_at_10_per_μm_eV": 1.5, "direct_absorption_at_589_nm_per_μm": 36, "efficiency_of_an_ideal_solar_cell_0.5_μm_thick_by_direct_absorption_percent": 28.1}, "ground_state": {"method": "r²SCAN", "program": "dft", "energy_above_hull_meV_per_atom": 76, "magnetic_order": "ferromagnetic"}, "notes_on_the_results": {"notes": ["Every transition is moved up by 0.79 eV, which makes the least direct gap 1.30 eV, as in HSE06. The band gap in HSE06 is 1.24 eV, and without phonons nothing is absorbed between the two.", "The transition across r²SCAN's least direct gap, at the zone-boundary point k = (1, 0, 0), is weak: its Kane energy 2|p|²/m is 0.12 eV, as a mean over polarisations. No transition at that point up to 3.0 eV higher has a mean Kane energy of 1 eV.", "Some polarisation reaches 1 per μm at 1.30 eV, and at 1.46 eV all of them do, a spread of 0.16 eV.", "Up to 8 eV, the mean ε₂, smoothed, has peaks of 8.7 at 1.8 eV, 2.2 at 6.5 eV and 2.9 at 7.3 eV.", "Light of 589 nm lies above the direct gap, so the index there is the real part of a complex one, which we haven't tested and which can change fast with the wavelength. The mean index doesn't rise from 656 nm to 486, where it is 1.93 and 0.60, so it has no Abbe number.", "Sunlight (AM1.5G) offers 38.3 mA/cm² above the band gap of 1.24 eV, of which a film 500 nm thick on a mirror, with no reflection at its front, absorbs 32.5. With only the radiative loss of a perfect absorber with that gap, a film's efficiency would be 28.1%. That is as uncertain as the absorption near the edge.", "The shift exceeds the gap that it corrects, so the strength of the absorption near the edge is uncertain. Where that absorption is strong, the index is uncertain too, even at long wavelengths. In a magnet one shift for all transitions is crude, and those within an ion's own shell, which colour many such crystals, are missing. Local fields, which are strong in a molecule or a molecular ion, would lower the index most along its bonds, and can halve the birefringence.", "The remaining notes are on the crystal's structure and ground state.", "Another structure of this formula, one from the Materials Project in space group Pbca, lies 5 meV per atom below the crystal."]}, "run_times": {"this_property": ["HSE06 single point with band energies (14 atoms, 36 k-points, bands at 4 k-points, spin-polarised): 2.0 min on 16 vCPUs (AMD EPYC).", "r²SCAN single point with independent-particle optics, 2 runs (14 atoms, 180 k-points, spin-polarised): 15 s (1 k-point for the optics, 30 empty bands) and 4.3 min (57 empty bands) on 16 vCPUs (AMD EPYC).", "Together these used 1.8 vCPU-hours."]}}